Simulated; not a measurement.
{"formula": "C11H11N5O5", "space_group": "P-1", "property": "relaxed structure and formation energy", "method": {"name": "r²SCAN+rVV10", "program": "dft", "known_error": "On molecular and organic crystals with hydrogen in our tests, none with a Hubbard U, it put 14 formation energies 0.1 eV per atom below their measured enthalpies, and made volumes 5% too small, on average. Its competing phases and elements may have used any of our builds. Put on one zero, their energies agreed within 0.13 meV per atom in nine of ten, but about one magnetic run in fifty ended in another state."}, "notes": ["The hull is built from a list of measured and predicted phases of these elements, in the same method. Most of those were relaxed by a learned potential and then loosely by DFT, which in a few left the potential's cell as it was.", "The formation energy leaves out zero-point energy, which matters with so much hydrogen, and in our tests those of compounds rich in N–H bonds lay 0.06 to 0.19 eV per atom below their measured enthalpies.", "The cohesive energy is relative to free atoms, and not to free molecules.", "An organic compound can lie far above the hull and still keep, since its bonds change only over high barriers.", "The groups are judged by their atoms' distances, and leave out bonds to metals.", "A label such as C1 counts that element's sites, in the structure's order.", "The formation energy is relative to graphite, H₂ molecules, O₂ molecules and N₂ molecules.", "Our list of phases has no other structure of this formula, so none was compared."], "caution": "Some of these results are doubtful; see the notes after them.", "values": {"formation_energy_eV_per_atom": -0.319, "energy_above_hull_meV_per_atom": 237, "cohesive_energy_eV_per_atom": 4.97, "band_gap_eV": 1.3, "gap_is_direct": false, "least_direct_gap_eV": 1.34, "density_g_per_cm3": 1.69, "volume_Å3_per_atom": 9.0, "magnetic_order": "none", "covalent_groups_of_non_metals_per_formula_unit": {"C4H6N4O": 1, "C7H5NO4": 1}, "dimensions_of_bonding": 0, "is_polar": false, "nearest_neighbours_Å": {"H–N": 1.01, "H–O": 1.04, "C–H": 1.08, "C–O": 1.23, "O–N": 1.23, "C–N": 1.32, "C–C": 1.38}, "neighbours": {"C1": "2 N at 1.35 Å and 1 C at 1.40 Å", "C2, C3, C4, C10 and C11": "1 H at 1.08 Å and 2 C at 1.38 to 1.40 Å (C–C–C 118 to 120°)", "C5": "3 N (1 at 1.32, 1 at 1.34 and 1 at 1.36 Å)", "C6": "2 C at 1.39 Å and 1 N at 1.46 Å", "C7": "1 O at 1.28 Å, 1 N at 1.38 Å and 1 C at 1.39 Å", "C8": "3 C (1 at 1.39, 1 at 1.40 and 1 at 1.49 Å)", "C9": "2 O at 1.23 and 1.30 Å (124° apart) and 1 C at 1.49 Å", "H1, H2, H3, H9 and H11": "1 C at 1.08 Å", "H4": "1 N at 1.03 Å, facing 1 N at 1.94 Å (N–H···N 176°)", "H5 and H6": "1 N at 1.01 Å, facing 1 O at 2.11 to 2.25 Å (N–H···O 166°)", "H7": "1 O at 1.04 Å, facing 1 O at 1.48 Å (O–H···O 172°)", "H8 and H10": "1 N at 1.02 to 1.03 Å, facing 1 O at 1.82 to 1.90 Å (N–H···O 148 to 175°)", "O1 and O3": "1 N at 1.23 Å", "O2": "1 H at 1.04 Å and 1 C at 1.30 Å", "O4 and O5": "1 C at 1.23 to 1.28 Å", "N1": "2 C at 1.32 and 1.35 Å (117° apart)", "N2 and N4": "2 H at 1.01 to 1.03 Å (116 to 118° apart) and 1 C at 1.34 to 1.35 Å", "N3": "2 O at 1.23 Å (123° apart) and 1 C at 1.46 Å", "N5": "1 H at 1.03 Å and 2 C at 1.36 and 1.38 Å (C–N–C 122°)"}, "lowest_mixture_of_other_formulas": [{"formula": "NH4CH2O2N", "space_group": "Ibam", "share_of_atoms": 0.344, "formation_energy_eV_per_atom": -0.731, "structure_is_from": "the Materials Project"}, {"formula": "NH4HCO3", "space_group": "Pccn", "share_of_atoms": 0.312, "formation_energy_eV_per_atom": -0.965, "structure_is_from": "the Materials Project"}, {"formula": "C", "share_of_atoms": 0.281}, {"formula": "N2", "space_group": "P4_2/mnm", "share_of_atoms": 0.062, "formation_energy_eV_per_atom": -0.047, "structure_is_from": "the Materials Project"}], "energy_above_that_mixture_meV_per_atom": 237}, "structure": {"cell": {"a": 7.151, "b": 9.442, "c": 10.103, "alpha": 102.59, "beta": 107.26, "gamma": 109.25}, "sites": [["C", "2i", 0.004, 0.1505, 0.3131], ["C", "2i", 0.1003, 0.4252, 0.1121], ["C", "2i", 0.116, 0.1596, 0.4565], ["C", "2i", 0.1577, 0.3484, 0.0084], ["C", "2i", 0.2, 0.0399, 0.221], ["C", "2i", 0.2496, 0.5004, 0.2578], ["C", "2i", 0.2727, 0.1003, 0.4789], ["C", "2i", 0.3588, 0.343, 0.0519], ["C", "2i", 0.4209, 0.2592, 0.9409], ["C", "2i", 0.4502, 0.4961, 0.3044], ["C", "2i", 0.4968, 0.5847, 0.8], ["H", "2i", 0.0575, 0.5743, 0.9182], ["H", "2i", 0.0476, 0.2928, 0.8931], ["H", "2i", 0.0797, 0.2086, 0.5477], ["H", "2i", 0.1512, 0.9658, 0.0055], ["H", "2i", 0.1997, 0.7586, 0.6348], ["H", "2i", 0.2355, 0.806, 0.8194], ["H", "2i", 0.3394, 0.1672, 0.7268], ["H", "2i", 0.3453, 0.9248, 0.1193], ["H", "2i", 0.34, 0.5874, 0.7676], ["H", "2i", 0.4228, 0.9936, 0.3712], ["H", "2i", 0.4368, 0.4423, 0.5815], ["O", "2i", 0.0274, 0.6081, 0.3199], ["O", "2i", 0.2905, 0.2198, 0.804], ["O", "2i", 0.3133, 0.6391, 0.4971], ["O", "2i", 0.3883, 0.0987, 0.6016], ["O", "2i", 0.4182, 0.7682, 0.0219], ["N", "2i", 0.047, 0.0924, 0.1964], ["N", "2i", 0.1537, 0.7984, 0.7156], ["N", "2i", 0.1925, 0.588, 0.3652], ["N", "2i", 0.2552, 0.9888, 0.1108], ["N", "2i", 0.3067, 0.0374, 0.3559]], "relaxed_in": "r²SCAN+rVV10", "before_relaxation": {"source": "a measured one from the Crystallography Open Database", "space_group": "P-1", "cell": {"a": 7.295, "b": 9.781, "c": 10.104, "alpha": 102.27, "beta": 107.76, "gamma": 105.76}, "sites": [["C", "2i", 0.0067, 0.1501, 0.3163], ["C", "2i", 0.1079, 0.4242, 0.1183], ["C", "2i", 0.1174, 0.1576, 0.4585], ["C", "2i", 0.165, 0.3466, 0.0159], ["C", "2i", 0.1976, 0.0379, 0.224], ["C", "2i", 0.2554, 0.5024, 0.2578], ["C", "2i", 0.2722, 0.0986, 0.482], ["C", "2i", 0.3637, 0.346, 0.0549], ["C", "2i", 0.426, 0.2606, 0.9449], ["C", "2i", 0.4538, 0.5038, 0.2999], ["C", "2i", 0.4928, 0.5765, 0.8035], ["H", "2i", 0.0262, 0.5765, 0.9065], ["H", "2i", 0.0692, 0.2945, 0.9205], ["H", "2i", 0.0877, 0.2017, 0.5366], ["H", "2i", 0.1811, 0.9809, 0.0255], ["H", "2i", 0.182, 0.7592, 0.6428], ["H", "2i", 0.2158, 0.8034, 0.8013], ["H", "2i", 0.3362, 0.1736, 0.7549], ["H", "2i", 0.3452, 0.9469, 0.1278], ["H", "2i", 0.3599, 0.5783, 0.7773], ["H", "2i", 0.4, 0.998, 0.3684], ["H", "2i", 0.4503, 0.4428, 0.6049], ["O", "2i", 0.0305, 0.6014, 0.3241], ["O", "2i", 0.2909, 0.2136, 0.8108], ["O", "2i", 0.3196, 0.6464, 0.4926], ["O", "2i", 0.3862, 0.0948, 0.6038], ["O", "2i", 0.4116, 0.7598, 0.0199], ["N", "2i", 0.047, 0.091, 0.1986], ["N", "2i", 0.1491, 0.7979, 0.7127], ["N", "2i", 0.1973, 0.589, 0.3655], ["N", "2i", 0.2472, 0.9819, 0.1124], ["N", "2i", 0.3066, 0.0374, 0.3588]]}}, "measured": ["Measured at 293 K: a = 7.295 Å, b = 9.781 Å, c = 10.104 Å, α = 102.27°, β = 107.76° and γ = 105.76° (Acta Crystallographica E, 2007; COD 2215935). The relaxed volume is 7.9% smaller. In the measured cell, the relaxed fractional coordinates put every atom but H within 0.11 Å of its measured place, and every H within 0.29 Å. A measured place of H is often rough, above all where it was found with X-rays, which hardly see H and put it too near the atom that it is bonded to."], "notes_on_the_results": {"notes": ["DFT reaches this structure both by itself and after a learned potential has taken the relaxation's first steps. No distortion of lower symmetry was looked for, except any that an order of spins or orbitals brings, so the crystal may be unstable against one.", "Its volume ends 8% smaller than in the measured structure from which it began. The calculation leaves out thermal and zero-point expansion.", "The strongest bonds, judged by their lengths, form separate C₇H₅O₄N and C₄H₆ON₄ groups, and the shortest contact between those is H–O at 1.48 Å. Between atoms other than H it is O–O at 2.52 Å.", "No moments survive from a start with parallel spins.", "The band gap is indirect, from the zone-boundary point k = (0.5, 0, 0) to a point near k = (0.22, −0.03, 0.1). At their nearest, the two edges' k-points lie 0.27 Å⁻¹ apart. The least direct gap lies at a point near k = (0.33, 0, 0.06). Here k is in the reciprocal axes of the conventional cell.", "In our tests on crystals of molecules, so narrow a gap in r²SCAN+rVV10 was typically 25 to 40% narrower than HSE06's, which may itself be too narrow."]}, "run_times": {"relaxation_and_ground_state": ["The learned potential PET-MAD, first guess at the structure, which DFT may not use (64 atoms): 41 s on 4 vCPUs (AMD EPYC).", "r²SCAN+rVV10 single point, 2 runs (64 atoms, 18 k-points, spin-polarised): 11 to 12 s each on 16 vCPUs (AMD EPYC).", "r²SCAN+rVV10 relaxation, 6 runs (64 atoms): from 8 s (12 k-points, 2 steps) to 79 s (18 k-points, 19 steps) on 16 vCPUs, summing to 3.1 min.", "r²SCAN+rVV10 single point with band energies, 3 runs (64 atoms, 24 k-points): from 22 s (bands at 45 k-points) to 45 s (bands at 86 k-points) on 16 vCPUs (Intel Xeon), summing to 94 s.", "Together these used 83 vCPU-minutes."]}}